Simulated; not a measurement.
{"material": "amorphous TiZrO₄ on Si", "family": "amorphous insulators on silicon, germanium and other cubic channels", "design": {"channel": "Si", "host": "Ti", "guest": "Zr", "share": 0.5, "nitrogen": 0}, "what": "one cell of amorphous TiZrO₄", "formula": "Ti17Zr17O68", "method": "Quenched from the melt with the learned potential PET-MAD, which also gave the vibrations, and relaxed with its cell in r²SCAN (our DFT code). The gap with vibrations is from one snapshot, so its difference from the gap at rest is noisy. A gap is at Γ. It passes over one filled level for every 20 anions, and up to as many empty ones that are spread over fewer than ten atoms. The optical permittivity is from r²SCAN in VASP.", "check_against_measurements": {"summary": "This method failed its check, against internal photoemission from one group on 12 channels and photoemission from seven groups on silicon. Between channels, a change in the insulator's conduction edge over the channel's valence edge was 0.68 eV off (root mean square), where 0.5 was allowed and predicting no change gives 0.70. A change of insulator was 0.69 eV off for electrons, against 0.64, and 0.87 for holes, against 0.92. Without silica, both were about twice as far off as predicting no change. Against internal photoemission, the conduction edges of insulators other than silica lay 0.5 eV too low on silicon, on average, and 0.5 eV too high on germanium. Barriers for holes were 0.7 eV too high on average, and Al₂O₃'s and HfO₂'s on silicon 0.9 to 2.3 eV too high. Nine of the alloy channels weren't compared, SiGe among them. The channel's gap, which the barrier for electrons subtracts, is unchecked, as are the density, the permittivity and the bonds.", "properties": {}}, "caveats": ["By our own rule, a cell is partly crystallised if its cations' strongest Bragg peak is over half a perfect crystal's. Glassy ones have 0.15 to 0.4 of it, and some lie between.", "The hybrid's gaps of these glasses can miss those of real films by about 2 eV either way. Silica's is 9.9 eV against a measured 8.9 (Afanas'ev and Stesmans, 2000)."], "quench_ps": 13.8, "partly_crystallised": false, "density_g_cm3": 4.396, "optical_permittivity_zz": 4.543, "gap_ev": {"r2scan": 3.377, "hse06": 4.572, "dielectric_dependent_pbe0": 5.055, "dielectric_dependent_pbe0_with_vibrations": 5.098}, "cations": {"Ti": {"anions_around": 5.824, "median_bond_angstrom": 1.943}, "Zr": {"anions_around": 6.353, "median_bond_angstrom": 2.116}}, "largest_force_left_ev_angstrom": 0.026, "structure_from_learned_potential": {"lattice_angstrom": [[10.94, 0.0, 0.0], [0.0, 10.94, 0.0], [0.0, 0.0, 10.94]], "sites_fractional": [["O", 0.6856, 0.0093, 0.0974], ["O", 0.2844, 0.284, 0.978], ["O", 0.2198, 0.8018, 0.1837], ["O", 0.0295, 0.675, 0.1292], ["Zr", 0.6427, 0.0443, 0.5181], ["O", 0.6099, 0.1585, 0.9323], ["O", 0.8627, 0.5206, 0.223], ["O", 0.8502, 0.0376, 0.8356], ["O", 0.8361, 0.9271, 0.5182], ["Zr", 0.0252, 0.8502, 0.1908], ["Ti", 0.8613, 0.6246, 0.0969], ["Ti", 0.504, 0.008, 0.0093], ["O", 0.2881, 0.0174, 0.5915], ["O", 0.6137, 0.8278, 0.2777], ["Ti", 0.6992, 0.129, 0.7961], ["O", 0.5115, 0.4256, 0.762], ["O", 0.825, 0.2167, 0.1997], ["Ti", 0.118, 0.5486, 0.9142], ["Zr", 0.4566, 0.2775, 0.5894], ["O", 0.7619, 0.525, 0.7913], ["O", 0.3402, 0.7308, 0.4207], ["O", 0.1677, 0.4758, 0.0595], ["O", 0.0669, 0.618, 0.7531], ["O", 0.0123, 0.9583, 0.6713], ["Ti", 0.2002, 0.6232, 0.1427], ["O", 0.7449, 0.7549, 0.7176], ["Ti", 0.807, 0.3145, 0.5805], ["Zr", 0.4401, 0.7775, 0.2612], ["O", 0.713, 0.0498, 0.3445], ["O", 0.0457, 0.7975, 0.374], ["O", 0.2335, 0.5597, 0.5947], ["O", 0.4364, 0.8705, 0.0969], ["O", 0.3022, 0.2148, 0.4737], ["O", 0.5013, 0.1343, 0.1589], ["Zr", 0.2611, 0.8746, 0.006], ["Ti", 0.3501, 0.8766, 0.5357], ["O", 0.9546, 0.8287, 0.8371], ["Ti", 0.8466, 0.8963, 0.7082], ["Zr", 0.1683, 0.6675, 0.4529], ["Zr", 0.6707, 0.226, 0.1112], ["Zr", 0.8507, 0.6147, 0.6369], ["O", 0.6917, 0.976, 0.6972], ["Ti", 0.178, 0.1441, 0.5638], ["O", 0.1575, 0.5578, 0.2985], ["O", 0.3494, 0.0324, 0.9614], ["Zr", 0.5633, 0.8166, 0.7267], ["Zr", 0.3899, 0.1275, 0.3071], ["Ti", 0.2003, 0.2655, 0.1424], ["Zr", 0.6021, 0.5323, 0.4637], ["O", 0.9432, 0.5356, 0.9579], ["O", 0.7988, 0.2642, 0.757], ["O", 0.0691, 0.3118, 0.2367], ["O", 0.3863, 0.9495, 0.3563], ["O", 0.9537, 0.7605, 0.6066], ["O", 0.9004, 0.327, 0.4305], ["O", 0.1998, 0.6887, 0.9644], ["O", 0.9139, 0.4342, 0.6621], ["O", 0.5497, 0.9163, 0.8775], ["O", 0.8017, 0.1546, 0.536], ["O", 0.2311, 0.12, 0.2029], ["O", 0.5211, 0.1669, 0.4455], ["O", 0.0751, 0.1781, 0.9672], ["Zr", 0.992, 0.4493, 0.3253], ["Ti", 0.7388, 0.9219, 0.2211], ["O", 0.3334, 0.2664, 0.7423], ["Zr", 0.4605, 0.4561, 0.1886], ["O", 0.607, 0.3577, 0.2214], ["O", 0.515, 0.6593, 0.8311], ["O", 0.0874, 0.9427, 0.0395], ["O", 0.4384, 0.4512, 0.5316], ["O", 0.3706, 0.6238, 0.1506], ["O", 0.5609, 0.6463, 0.5949], ["O", 0.6564, 0.3641, 0.5422], ["O", 0.1245, 0.314, 0.5883], ["O", 0.492, 0.4286, 0.0051], ["O", 0.0674, 0.3892, 0.8233], ["O", 0.7032, 0.6213, 0.0398], ["O", 0.8436, 0.7944, 0.1518], ["O", 0.1836, 0.8915, 0.8289], ["O", 0.3776, 0.7717, 0.6763], ["Ti", 0.8638, 0.4068, 0.8566], ["Zr", 0.4048, 0.5793, 0.6793], ["O", 0.3341, 0.3307, 0.2305], ["O", 0.2889, 0.4988, 0.8296], ["O", 0.5835, 0.1647, 0.6721], ["O", 0.754, 0.3651, 0.9718], ["Ti", 0.1653, 0.2519, 0.8525], ["O", 0.7779, 0.5796, 0.4817], ["Ti", 0.0939, 0.4603, 0.64], ["Ti", 0.3884, 0.3723, 0.8687], ["Zr", 0.6186, 0.5337, 0.9094], ["Ti", 0.0887, 0.7906, 0.7327], ["O", 0.0574, 0.0761, 0.4607], ["O", 0.5269, 0.5888, 0.3085], ["O", 0.026, 0.5413, 0.497], ["O", 0.1693, 0.8178, 0.5702], ["Ti", 0.9987, 0.9099, 0.4996], ["O", 0.1277, 0.1328, 0.7441], ["O", 0.5219, 0.9053, 0.5577], ["Zr", 0.8799, 0.1441, 0.3539], ["Zr", 0.0328, 0.0158, 0.8685], ["O", 0.9191, 0.9824, 0.2687]]}, "structure_after_r2scan": {"lattice_angstrom": [[11.193, -0.231, 0.114], [-0.231, 11.015, -0.248], [0.114, -0.248, 10.589]], "sites_fractional": [["O", 0.6628, 0.9543, 0.0773], ["O", 0.2723, 0.2846, 0.9858], ["O", 0.2129, 0.8019, 0.184], ["O", 0.0216, 0.6856, 0.0903], ["Zr", 0.6649, 0.0282, 0.5126], ["O", 0.6184, 0.1487, 0.9384], ["O", 0.8699, 0.52, 0.2135], ["O", 0.8576, 0.0426, 0.8451], ["O", 0.8476, 0.93, 0.529], ["Zr", 0.0294, 0.8569, 0.1995], ["Ti", 0.8455, 0.6334, 0.1021], ["Ti", 0.5093, 0.0013, 0.006], ["O", 0.3142, 0.0169, 0.6137], ["O", 0.5975, 0.8197, 0.2942], ["Ti", 0.7137, 0.1216, 0.8004], ["O", 0.5123, 0.4152, 0.7582], ["O", 0.7971, 0.2151, 0.1806], ["Ti", 0.0665, 0.5849, 0.9281], ["Zr", 0.4899, 0.2691, 0.5818], ["O", 0.7457, 0.5183, 0.7716], ["O", 0.33, 0.7282, 0.4189], ["O", 0.1371, 0.486, 0.0395], ["O", 0.0647, 0.6266, 0.7539], ["O", 0.0179, 0.9648, 0.6826], ["Ti", 0.1987, 0.6312, 0.127], ["O", 0.7515, 0.7504, 0.7151], ["Ti", 0.8049, 0.3102, 0.5739], ["Zr", 0.4287, 0.7713, 0.2597], ["O", 0.7399, 0.0274, 0.3283], ["O", 0.0489, 0.7995, 0.3782], ["O", 0.2332, 0.5614, 0.5898], ["O", 0.4269, 0.8673, 0.0963], ["O", 0.333, 0.2101, 0.4744], ["O", 0.5126, 0.1405, 0.1635], ["Zr", 0.2609, 0.8868, 0.0065], ["Ti", 0.3572, 0.8736, 0.5469], ["O", 0.9586, 0.8367, 0.8484], ["Ti", 0.8534, 0.8951, 0.712], ["Zr", 0.1613, 0.6727, 0.4582], ["Zr", 0.6499, 0.2637, 0.1089], ["Zr", 0.8519, 0.6151, 0.6223], ["O", 0.7005, 0.9682, 0.7023], ["Ti", 0.2204, 0.1524, 0.5973], ["O", 0.1423, 0.5717, 0.2846], ["O", 0.356, 0.0388, 0.9739], ["Zr", 0.5691, 0.8022, 0.7159], ["Zr", 0.4, 0.1115, 0.3165], ["Ti", 0.1928, 0.2439, 0.1553], ["Zr", 0.603, 0.5223, 0.4402], ["O", 0.8997, 0.5591, 0.946], ["O", 0.8119, 0.2594, 0.7544], ["O", 0.0518, 0.2847, 0.2508], ["O", 0.3847, 0.9407, 0.3627], ["O", 0.9612, 0.7633, 0.6056], ["O", 0.8876, 0.3384, 0.4172], ["O", 0.2037, 0.6979, 0.9538], ["O", 0.9101, 0.4359, 0.6517], ["O", 0.5297, 0.9111, 0.8622], ["O", 0.8179, 0.1542, 0.5121], ["O", 0.2418, 0.1096, 0.2117], ["O", 0.5459, 0.1432, 0.4381], ["O", 0.0556, 0.1994, 0.0044], ["Zr", 0.9941, 0.4504, 0.3148], ["Ti", 0.7152, 0.8982, 0.2134], ["O", 0.3657, 0.2313, 0.7239], ["Zr", 0.4387, 0.4585, 0.1885], ["O", 0.5882, 0.3823, 0.2494], ["O", 0.5133, 0.6478, 0.827], ["O", 0.0906, 0.9565, 0.0512], ["O", 0.4464, 0.4376, 0.521], ["O", 0.3599, 0.6169, 0.1357], ["O", 0.559, 0.6365, 0.5823], ["O", 0.6624, 0.3649, 0.5331], ["O", 0.1429, 0.3198, 0.6008], ["O", 0.4943, 0.4085, 0.0076], ["O", 0.0343, 0.4114, 0.8319], ["O", 0.6899, 0.6248, 0.0505], ["O", 0.8488, 0.799, 0.1777], ["O", 0.1834, 0.9107, 0.8316], ["O", 0.3834, 0.7596, 0.6736], ["Ti", 0.849, 0.4135, 0.8411], ["Zr", 0.4046, 0.5648, 0.6697], ["O", 0.3058, 0.345, 0.2344], ["O", 0.2825, 0.4502, 0.8031], ["O", 0.6177, 0.1614, 0.6635], ["O", 0.7359, 0.376, 0.9649], ["Ti", 0.1326, 0.2906, 0.893], ["O", 0.7734, 0.5875, 0.465], ["Ti", 0.097, 0.4617, 0.6457], ["Ti", 0.3858, 0.3449, 0.8534], ["Zr", 0.6116, 0.5283, 0.906], ["Ti", 0.0891, 0.8007, 0.7369], ["O", 0.1085, 0.0755, 0.5009], ["O", 0.505, 0.5961, 0.3066], ["O", 0.027, 0.5367, 0.4935], ["O", 0.1772, 0.8256, 0.5772], ["Ti", 0.0115, 0.9296, 0.4981], ["O", 0.1337, 0.1615, 0.7789], ["O", 0.532, 0.8973, 0.5547], ["Zr", 0.8871, 0.1609, 0.325], ["Zr", 0.0369, 0.0272, 0.8805], ["O", 0.9787, 0.0049, 0.3099]]}, "run_times": ["r²SCAN and HSE06 on the channel's crystal in our DFT code (8 atoms): 26 s on 16 vCPUs (Intel Xeon).", "melt, quench and vibrations of the glass with PET-MAD, 6 runs (102 atoms): 2,194 to 2,391 s each on 4 vCPUs (AMD EPYC).", "r²SCAN relaxation of the glass in our DFT code, 6 runs (102 atoms): 197 to 499 s each on 16 vCPUs (AMD EPYC, Intel Xeon).", "levels of the glass in our DFT code, once with HSE06 and twice with dielectric-dependent PBE0, 6 runs (102 atoms): 235 to 351 s each on 16 vCPUs (AMD EPYC, Intel Xeon).", "melt and quench of the insulator on the channel with PET-MAD, 10 runs (218 atoms): 536 to 1,252 s each on 16 vCPUs (AMD EPYC, Intel Xeon).", "r²SCAN relaxation of the stack in our DFT code, 10 runs (218 atoms): 169 to 551 s each on 16 vCPUs (AMD EPYC, Intel Xeon)."]}